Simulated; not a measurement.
{"defect": "Ti in place of Ta", "place": "2.6 Å from the electrode's outer plane at interface 1", "stack": "amorphous Ta₂O₅ between TiN(001) electrodes with 5.2 more O per nm²", "series": ["Ti in place of the oxide's cation, in a stack of amorphous Ta₂O₅ between TiN(001) electrodes with 5.2 more O per nm², by its depth", "Impurities in place of the oxide's cation at interface 1, in a stack of amorphous Ta₂O₅ between TiN(001) electrodes with 5.2 more O per nm², by the element", "Ti in place of the oxide's cation at the interface, for amorphous Ta₂O₅ between electrodes, by the electrode"], "model": "The clean cell has 282 atoms and an area of 116 Å², with sides of 10.8 and 10.8 Å. It repeats the electrode and the oxide with no vacuum, so it's a shorted capacitor with two interfaces, whose outer planes of metal are 21.3 Å apart. The electrode is 5 atomic planes of rock-salt TiN(001). It has r²SCAN's lattice. The oxide has 6 O atoms beyond its formula for each interface. So thin a glass lies partly in layers along the electrodes. The learned potential PET-MAD melted the oxide and cooled it over 19 ps to its bulk's density, with springs that kept the electrode whole and the layers from mixing. r²SCAN took the lowest of 3 such stacks, tried 28 local disturbances on it (none of the last round lowered it by over 0.06 eV), and relaxed its atoms and period. It is one model, and a real interface has many structures. A barrier comes from a straight line through the oxide's inner potentials, extended towards the metal, though in a glass they can bend. ", "method": "Plane-wave PAW DFT, with waves that fade out about a cutoff of 510 eV and end at 561, a shifted 2×2×1 k-mesh and 0.2 eV of Gaussian smearing, extrapolated to none. The meta-GGA r²SCAN relaxed all the atoms. The screened hybrid HSE06, the meta-GGA LAK and the GGA PBEsol are single points on its structures. Each functional's last run had a search for lower electronic states, and a free spin unless a note says otherwise. A hybrid gives the oxide the widest gap of these, and is the least suited to the metal. The learned potential PET-MAD relaxed 11 starts at this site. r²SCAN relaxed 3 of the resulting forms. Before r²SCAN's lowest form was chosen, another learned potential relaxed 64 distortions of the best so far, which gave no new form to try. The lattice is the clean stack's. Every formation energy includes r²SCAN's step to a 4×4×1 mesh, which is −0.07 eV. The oxide's band edges are its bulk's in the same functional, lined up by the potential at its inner atoms. A glass's lie in the tails of its bands. The cell is neutral, so any charge on the defect comes from the electrodes, whose Fermi level sets it. Every value is for this cell's 8.6 × 10¹³ defects per cm², with no correction to a lone defect. Inside the oxide that density favours smaller charges, lowers a positive defect's levels and raises a negative one's. No value has vibrations or temperature.", "known_errors": "Against 10 measured barriers for electrons, in stacks with stoichiometric interfaces, HSE06 was 1.34 eV off on average (42% of their size), mostly too low. That failed our check, as it did no better between like cases than predicting no change. Against 8 measured barriers for electrons, in stacks with oxidised interfaces, HSE06 was 0.80 eV off on average (25% of their size), mostly too low. That failed our check, as it did no better between like cases than predicting no change. A defect's shift of the barrier had the measured sign in 9 of 9 cases in HSE06, as a median over sites, though 7 of those medians were under 0.1 eV. No formation energy or size of a shift was checked. Where this model's barriers differ from a real gate's, a defect inside the oxide can take another charge there, and its energy differs by about its charge times that. In r²SCAN, doubling the cell's area (at one k-point) lowered the formation energies of charged defects inside the oxide by 0.07 to 0.21 eV in HfO₂ (four cases, averaging 3.5% of their mean size) and by 0.4 to 0.5 eV in SiO₂ (three, 23%). It moved two in amorphous Al₂O₃ by −0.1 and +0.7 eV, the second of which had rebuilt the small cell's glass, and two at an interface by up to 0.06 eV. A harder search, from other random starts, agreed within 0.02 eV in 22 of 23 sampled cases, and lowered one O vacancy in a glass by 1.4 eV (23%). Both used only PET-MAD. Further starts from another learned potential lowered 5 of 50 cases by over 0.1 eV, by a median of 0.4 eV (19%) and up to 4.8, and the method says whether this case had those. No search annealed, so a lower form can still be missed, above all in a glass.", "conventions": "A formation energy exchanges atoms with hcp Ti and bcc Ta. A solid element has its r²SCAN structure and no spin, and a hybrid's energy for a metal is a doubtful zero. Edges and peaks count from the Fermi level, and the near atoms' places from the defect, with z rising through the oxide from interface 1 to 2. The barrier runs from the Fermi level to the oxide's conduction edge. The bands' shift fades towards a far electrode because the two are shorted. The barrier's shift follows that of the bands back to the nearer interface, and a positive one raises the electrode's effective work function. A peak is one in the density of Kohn–Sham states on the oxide's atoms near the defect, between −5 and +2.8 eV, and isn't a charge transition level. An orbital of both spins that lay wholly on those atoms would count as two states.", "the_site_in_the_clean_stack_in_r²SCAN": [{"atom": "Ta168", "bonds_angstrom": ["O 1.86", "O 1.97", "O 2.02", "O 2.02", "O 2.06", "O 2.08", "N 2.81"], "bader_charge": 3.0}], "formation_energy_eV": {"HSE06": -0.22, "LAK": -0.19, "r²SCAN": -0.17, "PBEsol": -0.05}, "electron_barrier_of_the_clean_interface_eV": {"HSE06": 1.35, "LAK": 1.17, "r²SCAN": 1.09, "PBEsol": 0.96}, "shift_of_that_barrier_eV": {"HSE06": 0.17, "LAK": 0.17, "r²SCAN": 0.16, "PBEsol": 0.14}, "agreement_of_the_functionals": {"formation_energy": "within 0.05 eV of zero in some, with a spread of 0.17 eV, or 108% of its mean size", "shift_of_the_barrier": "the same sign in all, with a spread of 0.03 eV, or 19% of its mean size"}, "relaxed_structure": {"r²SCAN": {"bonds_angstrom": {"Ti283": {"O189": 1.78, "O273": 1.95, "O164": 1.98, "O261": 2.03, "O257": 2.04, "O250": 2.31}}, "largest_move_of_a_host_atom_angstrom": {"within 5 Å": 0.27, "beyond": 0.07}, "near_atoms_angstrom": {"Ti283": [0.0, 0.0, 0.0], "O189": [0.17, -1.56, -0.83], "O273": [-1.83, 0.08, -0.68], "O164": [1.75, 0.64, -0.67], "O261": [1.3, -0.9, 1.27], "O257": [-0.92, -0.39, 1.78], "O250": [-0.28, 2.25, -0.43], "N112": [-0.03, 0.47, -2.76], "Ti123": [0.36, -1.66, -2.63], "Ti124": [-2.11, 0.05, -2.4], "Ta254": [0.28, -1.78, 2.69], "Ti116": [2.05, 0.86, -2.37], "O169": [-2.66, 1.52, 1.73], "O205": [0.32, 2.39, 2.57], "Ta149": [0.44, 3.45, 0.87], "O274": [-0.58, -3.16, 1.64], "Ti117": [-0.45, 2.51, -2.59]}}}, "electrons": {"HSE06": {"oxide_edges_nearest_the_defect_in_the_clean_stack_eV": {"valence": -3.41, "conduction": 1.38}, "those_edges_as_the_layer_of_defects_shifts_them_eV": {"valence": -3.29, "conduction": 1.5}, "peaks_that_it_adds_in_that_gap": "none found", "bader_electrons_gained_by_the_electrode": -0.35, "bader_charges": {"Ti283": 2.4, "O189": -1.05, "O273": -1.08, "O164": -1.1, "O261": -1.21, "O257": -1.25, "O250": -1.29}, "their_changes_from_the_clean_stack": {"O189": 0.07, "O273": 0.05, "O164": 0.05, "O261": 0.03, "O257": 0.02, "O250": 0.01}, "spin_on_the_near_atoms_muB": 0.0, "shift_of_the_oxide's_bands_eV_by_distance_from_that_interface": {"5 Å": 0.12, "8 Å": 0.12, "11 Å": 0.1, "14 Å": 0.07, "17 Å": 0.04}}, "LAK": {"oxide_edges_nearest_the_defect_in_the_clean_stack_eV": {"valence": -2.72, "conduction": 1.19}, "those_edges_as_the_layer_of_defects_shifts_them_eV": {"valence": -2.6, "conduction": 1.31}, "peaks_that_it_adds_in_that_gap": "none found", "bader_electrons_gained_by_the_electrode": -0.35, "bader_charges": {"Ti283": 2.37, "O189": -1.04, "O273": -1.07, "O164": -1.09, "O261": -1.21, "O257": -1.25, "O250": -1.28}, "their_changes_from_the_clean_stack": {"O189": 0.08, "O273": 0.06, "O164": 0.05, "O261": 0.03, "O257": 0.02, "O250": 0.02}, "spin_on_the_near_atoms_muB": 0.0, "shift_of_the_oxide's_bands_eV_by_distance_from_that_interface": {"5 Å": 0.12, "8 Å": 0.12, "11 Å": 0.1, "14 Å": 0.07, "17 Å": 0.04}}, "r²SCAN": {"oxide_edges_nearest_the_defect_in_the_clean_stack_eV": {"valence": -2.61, "conduction": 1.11}, "those_edges_as_the_layer_of_defects_shifts_them_eV": {"valence": -2.5, "conduction": 1.22}, "peaks_that_it_adds_in_that_gap": "none found", "bader_electrons_gained_by_the_electrode": -0.34, "bader_charges": {"Ti283": 2.32, "O189": -1.01, "O273": -1.05, "O164": -1.07, "O261": -1.18, "O257": -1.22, "O250": -1.25}, "their_changes_from_the_clean_stack": {"O189": 0.07, "O273": 0.06, "O164": 0.05, "O261": 0.03, "O257": 0.02, "O250": 0.02}, "spin_on_the_near_atoms_muB": 0.0, "shift_of_the_oxide's_bands_eV_by_distance_from_that_interface": {"5 Å": 0.11, "8 Å": 0.11, "11 Å": 0.09, "14 Å": 0.07, "17 Å": 0.03}}, "PBEsol": {"oxide_edges_nearest_the_defect_in_the_clean_stack_eV": {"valence": -2.28, "conduction": 0.97}, "those_edges_as_the_layer_of_defects_shifts_them_eV": {"valence": -2.18, "conduction": 1.07}, "peaks_that_it_adds_in_that_gap": "none found", "bader_electrons_gained_by_the_electrode": -0.32, "bader_charges": {"Ti283": 2.21, "O189": -0.96, "O273": -0.99, "O164": -1.01, "O261": -1.13, "O257": -1.16, "O250": -1.2}, "their_changes_from_the_clean_stack": {"O189": 0.07, "O273": 0.06, "O164": 0.05, "O261": 0.03, "O257": 0.02, "O250": 0.02}, "spin_on_the_near_atoms_muB": 0.0, "shift_of_the_oxide's_bands_eV_by_distance_from_that_interface": {"5 Å": 0.1, "8 Å": 0.1, "11 Å": 0.08, "14 Å": 0.06, "17 Å": 0.03}}}, "run_times": ["search of the defect's forms with the learned potential PET-MAD (282 atoms): 163 s on 16 vCPUs (Intel Xeon).", "relaxation with r²SCAN, 4 runs (282 atoms): 140 to 1,175 s each on 16 vCPUs (AMD EPYC, AMD EPYC 9755, Intel Xeon Platinum 8488C).", "single point with r²SCAN, 4 runs (282 atoms): 313 to 1,374 s each on 32 vCPUs (AMD EPYC, AMD EPYC 9755).", "relaxations with a learned potential, and not DFT (282 atoms): 17 s on one shared H100.", "single point with HSE06 (282 atoms): 228 s on one H200.", "run in the DFT code that needed a larger machine (282 atoms): 5,756 s on 60 vCPUs (Intel Xeon).", "single point with HSE06 (282 atoms): 225 s on one H100.", "single point with LAK, 2 runs (282 atoms): 669 to 1,607 s each on 32 vCPUs (AMD EPYC, AMD EPYC 9755).", "single point with PBEsol, 2 runs (282 atoms): 450 to 1,329 s each on 32 vCPUs (AMD EPYC, AMD EPYC 9755)."]}